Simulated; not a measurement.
{"formula": "Ca2Pd12Si7", "space_group": "P-3", "property": "plasma frequency and Fermi velocity", "method": {"name": "r²SCAN", "program": "The DFT code and BoltzTraP2 26.3.1", "known_error": "In our tests on 28 metals, its plasma frequencies missed the measured ones by 13% in the median and were mostly too high, most of all in the magnets Fe and FeSn, at 1.7 and 2.6 times the measured."}, "notes": ["BoltzTraP2 interpolated the bands from 878 irreducible k-points. The sums over the Fermi surface are at 300 K, without spin–orbit coupling. The plasma frequency is Drude's, unscreened. All electrons are taken to have one mean free path λ, which isn't calculated. Correlations that make electrons heavier are left out."], "structure": {"cell": {"a": 10.009, "c": 3.782}, "sites": [["Ca", "2d", "1/3", "2/3", 0.2502], ["Pd", "6g", 0.0616, 0.4407, 0.7493], ["Pd", "6g", 0.1122, 0.2572, 0.2488], ["Si", "1a", 0, 0, 0], ["Si", "6g", 0.1147, 0.7092, 0.7492]], "relaxed_in": "r²SCAN", "starting_structure": "a calculated one from the Alexandria database"}, "values": {"plasma_frequency_eV": 2.75, "rms_fermi_velocity_1e5_m_per_s": 3.64, "resistivity_times_mean_free_path_1e-16_ohm_m2": 26.1, "lowest_plasma_frequency_eV": 2.34, "highest_plasma_frequency_eV": 3.41, "resistivity_times_mean_free_path_along_best_axis_1e-16_ohm_m2": 16.7, "resistivity_times_mean_free_path_along_worst_axis_1e-16_ohm_m2": 36.3}, "ground_state": {"method": "r²SCAN", "program": "dft", "energy_above_hull_meV_per_atom": 0, "magnetic_order": "none"}, "notes_on_the_results": {"notes": ["The plasma frequency is 2.34 eV in the ab plane and 3.41 along c, with a root mean square of 2.75. On their own k-mesh, these sums have 0.34 states per eV and atom at the Fermi level.", "The resistivity times λ is 36.3 × 10⁻¹⁶ Ω m² in the ab plane and 16.7 along c, with a harmonic mean of 26.1."]}, "run_times": {"this_property": ["r²SCAN single point with band energies, 8 runs (21 atoms, 176 k-points): from 17 s (bands at 55 k-points) to 72 s (bands at 320 k-points) on 16 vCPUs, summing to 5.4 min.", "BoltzTraP2, band interpolation and Boltzmann transport, 4 runs (21 atoms, 8 bands): from 4 s (55 irreducible k-points) to 8 s (878 irreducible k-points) on 4 vCPUs (AMD EPYC), summing to 21 s.", "Together these used 88 vCPU-minutes."]}}